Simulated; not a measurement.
{"material": "a (001) superlattice of rock-salt MgO and BeO, with 3 and 1 planes of cations in turn, stress-free", "wanted": "its energy against competing phases", "series": ["a (001) superlattice of rock-salt MgO and BeO, stress-free: the number of planes of each changes", "a (001) superlattice of rock-salt MgO and another oxide, with 3 and 1 planes of cations in turn, stress-free: that oxide changes", "a (hkl) superlattice of rock-salt MgO and BeO, with 3 and 1 planes of cations in turn, stress-free: the layers' plane changes"], "method": "Plane-wave PAW DFT in VASP 6.6.1 (a patched build, r10 and r13), at 0 K and without spin, in a neutral periodic cell, Mg₆Be₂O₈. It has a cutoff of 600 eV, mostly the GW potentials, a correction for Pulay stress, and 18 k-points, moved a quarter of a step off Γ. The learned potential PET-MAD searched for distortions from 34 shaken starts, and PBEsol relaxed its lowest 2 minima and went on from the lowest. Each functional relaxed the atoms and the lattice itself, and went on downhill wherever a vibration at Γ was unstable, alone or with a strain, whose stiffness was taken from the learned potential. So only distortions with this cell's period were tried. PBEsol then relaxed the cell again from the lowest minimum of at least eight more searches, each four times as long as the first and from another seed. None ended in another form of this phase that was clearly lower. PBEsol had put another form of the rock-salt cell, with 0.7% less volume, within 1 meV per formula unit of its own, so r²SCAN+rVV10 and the LDA then relaxed it too. That gave no minimum of this phase over 0.5 meV per formula unit below the one that each functional already had, which may be such a form itself. Lower forms may remain. Each other phase has its own search and relaxations, in a cell and on a k-mesh of its own. The wurtzite cell had no test of its vibrations in DFT. HSE06's energies are for the r²SCAN+rVV10 structures, as PBEsol's on a fine k-mesh plus the hybrid's change from it on a coarse one.", "definitions": "A formula unit is that of the undoped host, MgO, with its share of any added or missing atoms. Energies have no zero-point or thermal part, and no surfaces. A cell's framework is the bonds of the cations on Mg's sites, up to 1.3 times each one's mean length. The cell counts as its phase while it keeps most of the ideal framework's bonds, gains few others, and keeps roughly its shape, so it may be tilted, distorted, or rebuilt around a dopant. Coordinations are Hoppe's effective ones. Wurtzite includes its flattened form, in which each atom has five bonds. Other compounds of these elements, which weren't tried, may lie lower.", "known_errors": ["Against measurements, where the first method is judged by marks that were set beforehand.", "Whether (Be,Mg)O films grow as rock salt or as wurtzite, in r²SCAN+rVV10, PBEsol, the LDA and HSE06: it's right in 2, 2, 2 and 2 of 2 (mark 100%). That passes.", "No superlattice has a check against measurements.", "No energy of splitting has a check against measurements.", "In four cases, finer k-meshes moved these energies by up to 1.5 meV per formula unit (6% of that difference), and HSE06's by up to 4 meV (1% of that one).", "The learned potential slightly favours polar forms. Of the first 135 cells that were searched again from another seed, two ended lower, by 1 and 4 meV per formula unit. "], "a_formula_unit_could_split_into": {"rock-salt MgO": 0.75, "wurtzite BeO": 0.25}, "its energy over the compounds into which it could split, in meV per formula unit": {"r²SCAN+rVV10": 300.2, "PBEsol": 287.3, "LDA": 299.6, "HSE06": 295.0, "methods_agree_on_the_sign": "yes"}, "each_phase_in_r²SCAN+rVV10": {"rock-salt": {"space_group": "P2_1", "a_b_c_A": [4.21, 4.198, 4.053], "volume_per_formula_unit_A3": 17.91, "mean_bond_A_and_coordination": {"Mg": [2.084, 5.9], "Be": [1.591, 2.9]}, "framework's_bonds": {"ideal": 48, "lost": 6, "new": 0}, "largest_shift_from_an_ideal_site_A": 0.64, "HSE06_gap_eV": 6.35}, "rock-salt MgO": {"space_group": "Fm-3m", "a_b_c_A": [4.187, 4.187, 4.187], "volume_per_formula_unit_A3": 18.35, "mean_bond_A_and_coordination": {"Mg": [2.093, 6.0]}, "framework's_bonds": {"ideal": 48, "lost": 0, "new": 0}, "largest_shift_from_an_ideal_site_A": 0.0, "HSE06_gap_eV": 6.66}, "wurtzite BeO": {"space_group": "P6_3mc", "a_b_c_A": [2.691, 2.691, 4.37], "volume_per_formula_unit_A3": 13.7, "mean_bond_A_and_coordination": {"Be": [1.645, 4.0]}, "framework's_bonds": {"ideal": 16, "lost": 0, "new": 0}, "largest_shift_from_an_ideal_site_A": 0.03, "HSE06_gap_eV": 9.6}}, "run_times": ["a search with the learned potential PET-MAD, 3 runs (8 to 16 atoms): 26 to 73 s each on 16 vCPUs (AMD EPYC).", "PBEsol relaxation in VASP, 10 runs (8 to 16 atoms): 9 to 86 s each on 16 vCPUs (AMD EPYC, Intel Xeon).", "PBEsol forces on displaced atoms in VASP, 3 runs (16 atoms): 86 to 374 s each on 16 vCPUs (AMD EPYC).", "r²SCAN+rVV10 relaxation in VASP, 4 runs (8 to 16 atoms): 57 to 583 s each on 16 vCPUs (AMD EPYC, Intel Xeon).", "PBEsol permittivity and Born charges by perturbation theory in VASP, 3 runs (16 atoms): 98 to 119 s each on 16 vCPUs (AMD EPYC, Intel Xeon).", "r²SCAN+rVV10 forces on displaced atoms in VASP, 8 runs (16 atoms): 198 to 427 s each on 16 vCPUs (AMD EPYC, Intel Xeon).", "r²SCAN+rVV10 relaxation under constant forces in VASP (16 atoms): 254 s on 16 vCPUs (AMD EPYC).", "PBEsol relaxation under constant forces in VASP (16 atoms): 43 s on 16 vCPUs (AMD EPYC).", "LDA relaxation in VASP, 4 runs (8 to 16 atoms): 5 to 142 s each on 16 vCPUs (AMD EPYC, Intel Xeon).", "LDA forces on displaced atoms in VASP, 4 runs (16 atoms): 28 to 109 s each on 16 vCPUs (AMD EPYC).", "LDA permittivity and Born charges by perturbation theory in VASP (16 atoms): 81 s on 16 vCPUs (AMD EPYC).", "LDA relaxation under constant forces in VASP (16 atoms): 77 s on 16 vCPUs (AMD EPYC).", "a search with the learned potential PET-MAD, 8 runs (16 atoms): 57 to 93 s each on 32 vCPUs (AMD EPYC, Intel Xeon).", "r²SCAN+rVV10 levels on a fine mesh in VASP (16 atoms): 286 s on 16 vCPUs (AMD EPYC).", "PBEsol levels on a fine mesh in VASP, 4 runs (8 to 16 atoms): 25 to 112 s each on 16 vCPUs (AMD EPYC, Intel Xeon).", "LDA levels on a fine mesh in VASP (16 atoms): 53 s on 16 vCPUs (AMD EPYC).", "HSE06 single point in VASP, 3 runs (8 to 16 atoms): 30 to 233 s each on 32 vCPUs (AMD EPYC).", "dielectric-dependent hybrid single point in VASP (16 atoms): 286 s on 32 vCPUs (AMD EPYC)."]}